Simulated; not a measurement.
{"formula": "Pr2Cr3Co14", "space_group": "R-3m", "property": "electric field gradients and quadrupole couplings", "method": {"name": "r²SCAN", "program": "our DFT code", "known_error": "In our tests on 74 crystals, none a known magnet or with a U, 83 quadrupole couplings lay typically 10% from the measured ones, but small ones can be far off, and in four salts with nearly degenerate d orbitals Fe's Mössbauer splittings were mostly 1.6 to 3 times too large."}, "notes": ["The gradients are for atoms at rest. Vzz is the tensor's principal value of largest size. A coupling is the size of eQVzz/h, for the isotope's tabulated quadrupole moment Q (Stone, IAEA, INDC(NDS)-0833, 2021). A site's number counts its element's sites in the structure's order.", "In our tests on five metals of lanthanides with 4f in the core, each relaxed in both codes, our DFT code's and VASP's gradients at atoms other than the lanthanide and Pt differed by up to a quarter, and small ones and their asymmetries by more.", "Any hyperfine field from the 4f moments of Pr is left out.", "The remaining notes are on the crystal's structure and ground state.", "Pr is calculated as trivalent, with its 4f electrons held in the core, so their moment and levels are left out. Its PAW file is pslibrary's, regenerated with an added f projector that was set by agreement with VASP.", "r²SCAN puts the magnetic metals Cr, Fe and Co too low in energy beside many of their compounds, so one that has been made can seem unstable, most of all where that element is among its competing phases.", "r²SCAN can give a metal moments that are too large, or that the real one lacks, and can choose the wrong order."], "caution": "Some of these results are doubtful; see the notes after them.", "values": {"sites": {"Pr": {"Vzz_1e21_V_per_m2": null}, "Cr": {"Vzz_1e21_V_per_m2": 4.14, "asymmetry": 0.94, "isotope": "53Cr", "quadrupole_coupling_size_MHz": 15.0, "highest_NQR_line_MHz": 8.54}, "Co1": {"Vzz_1e21_V_per_m2": 5.28, "asymmetry": 0.42, "Vzz_axis": "at 16° to its shortest bond (to Co)", "isotope": "59Co", "quadrupole_coupling_size_MHz": 53.6, "highest_NQR_line_MHz": 11.3}, "Co2": {"Vzz_1e21_V_per_m2": -4.67, "asymmetry": 0.48, "isotope": "59Co", "quadrupole_coupling_size_MHz": 47.4, "highest_NQR_line_MHz": 9.92}, "Co3": {"Vzz_1e21_V_per_m2": -5.97, "asymmetry": 0.43, "Vzz_axis": "at right angles to c", "isotope": "59Co", "quadrupole_coupling_size_MHz": 60.7, "highest_NQR_line_MHz": 12.8}}}, "structure": {"cell": {"a": 8.452, "c": 12.436}, "sites": [["Pr", "6c", 0, 0, 0.3392], ["Cr", "9d", 0.5, 0, 0.5], ["Co", "6c", 0, 0, 0.0914], ["Co", "18f", 0.2842, 0, 0], ["Co", "18h", 0.1679, 0.8321, 0.1697]], "relaxed_in": "r²SCAN", "starting_structure": "a calculated one from the Materials Project"}, "ground_state": {"method": "r²SCAN", "program": "our DFT code", "energy_above_hull_meV_per_atom": 193, "magnetic_order_without_4f_moments": "ferrimagnetic", "kind_of_order_is_decided_in_this_method": false}, "notes_on_the_results": {"notes": ["In 10²¹ V/m², Vzz comes out as +4.68 (asymmetry 0.79) at Pr. That isn't given as a value, since the 4f electrons are frozen as a round shell, which leaves out their own gradient.", "By Löwdin's projections, Co1's d orbitals hold 7.76 electrons, and dxy + dx²−y² − (dxz + dyz)/2 − dz² is +0.12, with z along the axis of Vzz; Co2's d orbitals hold 7.76 electrons, and dxy + dx²−y² − (dxz + dyz)/2 − dz² is −0.12, with z along the axis of Vzz; Co3's d orbitals hold 7.72 electrons, and dxy + dx²−y² − (dxz + dyz)/2 − dz² is −0.06, with z along the axis of Vzz. These counts move charge from anions to cations, so they compare only between sites with like neighbours, and to about 0.03 electron. A positive imbalance makes Vzz more positive, but uneven p orbitals, which aren't counted, often outweigh it.", "At Cr, a coarser mesh of k-points may change the gradient by up to a quarter, or by 0.04 × 10²¹ V/m² where it is small.", "The gradients are those of the magnetic state, whose order, uneven filling of the orbitals or slight distortion can give a site a gradient or an asymmetry that the structure's symmetry forbids. Where it makes a site's atoms differ, the largest is given. Vzz runs from −4.67 to +4.02 at Co2, from −5.97 to −4.80 at Co3 and from +3.11 to +4.14 at Cr. An NQR line leaves out the hyperfine field of that order, which would split it.", "Where the asymmetry is near 1, Vzz's sign and axis say little.", "The remaining notes are on the crystal's structure and ground state.", "The magnetic order is undecided, since the lowest states are too close to rank with confidence.", "In its magnetic order, a distortion shifts atoms by up to 0.05 Å, which is averaged out in the structure that is given."]}, "run_times": {"this_property": ["Our DFT code, r²SCAN single point with electric field gradients, 2 runs (19 atoms, spin-polarised): 3.4 min (336 k-points) and 7.6 min (800 k-points) on 16 vCPUs (AMD EPYC).", "Our DFT code, r²SCAN single point (19 atoms, 336 k-points, spin-polarised): 3.7 min on 16 vCPUs (AMD EPYC).", "Together these used 3.9 vCPU-hours."]}}